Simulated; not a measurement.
{"formula": "MgCoRhSn", "space_group": "F-43m", "property": "plasma frequency and Fermi velocity", "method": {"name": "r²SCAN", "program": "The DFT code and BoltzTraP2 26.3.1", "known_error": "In our tests on 28 metals, its plasma frequencies missed the measured ones by 13% in the median and were mostly too high, most of all in the magnets Fe and FeSn, at 1.7 and 2.6 times the measured."}, "notes": ["BoltzTraP2 interpolated the bands from 3848 irreducible k-points. The sums over the Fermi surface are at 300 K, without spin–orbit coupling, averaged over magnetic domains. The plasma frequency is Drude's, unscreened. All electrons are taken to have one mean free path λ, which isn't calculated. Correlations that make electrons heavier are left out.", "These are the figures of the magnetic order that is given, and can change much with that order.", "The remaining notes are on the crystal's structure and ground state.", "r²SCAN puts the magnetic metals Cr, Fe and Co too low in energy beside many of their compounds, so one that has been made can seem unstable, most of all where that element is among its competing phases.", "r²SCAN can give a metal moments that are too large, or that the real one lacks, and can choose the wrong order."], "caution": "The crystal's structure or ground state is in some doubt; see the notes after the results.", "values": {"plasma_frequency_eV": 3.39, "rms_fermi_velocity_1e5_m_per_s": 5.31, "resistivity_times_mean_free_path_1e-16_ohm_m2": 24.0}, "structure": {"cell": {"a": 6.231}, "sites": [["Mg", "4a", 0, 0, 0], ["Co", "4c", 0.25, 0.25, 0.25], ["Rh", "4d", 0.75, 0.75, 0.75], ["Sn", "4b", 0.5, 0.5, 0.5]], "relaxed_in": "r²SCAN", "starting_structure": "a calculated one from the Open Quantum Materials Database"}, "ground_state": {"method": "r²SCAN", "program": "dft", "energy_above_hull_meV_per_atom": 60, "magnetic_order": "antiferromagnetic"}, "notes_on_the_results": {"notes": ["On their own k-mesh, these sums have 0.24 states per eV and atom at the Fermi level.", "The remaining notes are on the crystal's structure and ground state.", "In its magnetic order, a distortion strains the crystal by up to 1.4%, which is averaged out in the structure that is given."]}, "run_times": {"this_property": ["r²SCAN single point with band energies, 19 runs (16 atoms, 1,024 k-points, spin-polarised): from 62 s (bands at 46 k-points) to 3.6 min (bands at 451 k-points) on 16 vCPUs (AMD EPYC), summing to 45 min.", "BoltzTraP2, band interpolation and Boltzmann transport, 4 runs (16 atoms): from 4 s (12 bands, 46 irreducible k-points) to 17 s (14 bands, 1,352 irreducible k-points) on 4 vCPUs (AMD EPYC), summing to 34 s.", "BoltzTraP2, band interpolation and Boltzmann transport (16 atoms, 14 bands, 3,848 irreducible k-points): 76 s on 32 vCPUs (AMD EPYC).", "Together these used 13 vCPU-hours."]}}